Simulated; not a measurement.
{"formula": "MoFeIr2", "space_group": "I4/mmm", "property": "electric field gradients and quadrupole couplings", "method": {"name": "r²SCAN", "program": "dft", "known_error": "These runs use the DFT code's usual PAW data, as the ground state did."}, "notes": ["The gradients are for atoms at rest. Vzz is the tensor's principal value of largest size. A coupling is the size of eQVzz/h, for the isotope's tabulated quadrupole moment Q (Stone, IAEA, INDC(NDS)-0833, 2021).", "Spin–orbit coupling is left out, which can move the gradients at and beside Ir. In our tests it moved some heavy elements' by next to nothing, and Bi's in Bi₂Se₃ by over half.", "The gradients are those of the magnetic state, whose order, uneven filling of the orbitals or slight distortion can give a site a gradient or an asymmetry that the structure's symmetry forbids. Where it makes a site's atoms differ, the largest is given. An NQR line leaves out the hyperfine field of that order, which would split it.", "The remaining notes are on the crystal's structure and ground state.", "r²SCAN puts the magnetic metals Cr, Fe and Co too low in energy beside many of their compounds, so one that has been made can seem unstable, most of all where that element is among its competing phases.", "r²SCAN can give a metal moments that are too large, or that the real one lacks, and can choose the wrong order."], "caution": "Some of these results are doubtful; see the notes after them.", "structure": {"cell": {"a": 3.868, "c": 7.5}, "sites": [["Mo", "2a", 0, 0, 0], ["Fe", "2b", 0, 0, 0.5], ["Ir", "4d", 0, 0.5, 0.25]], "relaxed_in": "r²SCAN", "starting_structure": "a calculated one from the Alexandria database"}, "values": {"sites": {"Mo": {"Vzz_1e21_V_per_m2": 0.4, "asymmetry": 0.0, "isotope": "95Mo", "quadrupole_coupling_size_MHz": 0.212, "highest_NQR_line_MHz": 0.064}, "Fe": {"Vzz_1e21_V_per_m2": 2.18, "asymmetry": 0.0}, "Ir": {"Vzz_1e21_V_per_m2": 4.47, "asymmetry": 0.0, "Vzz_axis": "along c", "isotope": "191Ir", "quadrupole_coupling_size_MHz": 88.2, "highest_NQR_line_MHz": 44.1}}}, "ground_state": {"method": "r²SCAN", "program": "dft", "energy_above_hull_meV_per_atom": 57, "magnetic_order": "ferromagnetic"}, "notes_on_the_results": {"notes": ["By Löwdin's projections in the DFT code, Ir's d orbitals hold 7.94 electrons, and dxy + dx²−y² − (dxz + dyz)/2 − dz² is −0.04, with z along the axis of Vzz. These counts move charge from anions to cations, so they compare only between sites with like neighbours, and to about 0.03 electron. A positive imbalance makes Vzz more positive, but uneven p orbitals, which aren't counted, often outweigh it.", "The gradient at Ir is less sure than the known error says.", "At Mo and Fe, a coarser mesh of k-points may change the gradient by up to a quarter, or by 0.04 × 10²¹ V/m² where it is small."]}, "run_times": {"this_property": ["r²SCAN single point with electric field gradients (4 atoms, 18,000 k-points, spin-polarised): 2.1 min on 16 vCPUs (Intel Xeon).", "r²SCAN single point with electric field gradients on a coarser k-mesh as a check (4 atoms, 6,615 k-points, spin-polarised): 70 s on 4 vCPUs (Intel Xeon).", "r²SCAN single point (4 atoms, 3,888 k-points, spin-polarised): 70 s on 4 vCPUs (AMD EPYC).", "Together these used 43 vCPU-minutes."]}}